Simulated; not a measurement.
{"formula": "LiTl2ScCl6", "space_group": "Fm-3m", "property": "band gap", "method": {"name": "HSE06, without phonons or spin–orbit coupling, but for the values that name the coupling", "program": "dft"}, "notes": ["The change that spin–orbit coupling makes to the gap is from HSE06 made self-consistent with it.", "In our tests on five halides of Tl or Pb, HSE06's gap with the coupling was 0.4 to 1.0 eV narrower than the measured one."], "values": {"band_gap_eV": 5.09, "gap_type": "indirect", "valence_top_at": "X", "conduction_bottom_at": "L", "least_direct_gap_eV": 5.27, "least_direct_gap_at": "X", "band_gap_with_spin_orbit_eV": 4.97, "least_direct_gap_with_spin_orbit_eV": 5.01}, "structure": {"cell": {"a": 9.924}, "sites": [["Li", "4a", 0, 0, 0], ["Tl", "8c", 0.25, 0.25, 0.25], ["Sc", "4b", 0.5, 0.5, 0.5], ["Cl", "24e", 0.2514, 0, 0]], "relaxed_in": "r²SCAN+rVV10", "starting_structure": "a calculated one from the Materials Project"}, "ground_state": {"method": "r²SCAN+rVV10", "program": "dft", "energy_above_hull_meV_per_atom": 0, "band_gap_eV": 4.19, "band_gap_with_spin_orbit_eV": 4.13, "magnetic_order": "none"}, "notes_on_the_results": {"on_the_method": {"known_error": "In our tests on ten ionic halides to which it gave 4 to 6 eV, HSE06 was 1.1 to 2.6 eV narrower than the measured band gap."}}, "run_times": {"this_property": ["HSE06 single point with band energies, 2 runs (10 atoms): 7 s (16 k-points, bands at 1 k-point) and 9 s (3×3×3 k-mesh, bands at 3 k-points) on 16 vCPUs (AMD EPYC).", "HSE06+SOC single point with band energies (10 atoms, 16 k-points, bands at 1 k-point): 27 s on 16 vCPUs (AMD EPYC).", "Together these used 11 vCPU-minutes."]}}